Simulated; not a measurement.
{"formula": "CoCrV4O12", "space_group": "P1", "property": "effective masses", "method": {"name": "r²SCAN+U without spin–orbit coupling or phonons, as the bare bands' conductivity masses, averaged over each edge's carriers at 300 K", "program": "The DFT code and BoltzTraP2 26.3.1"}, "notes": ["A carrier's mass is the harmonic mean over directions.", "The distance to the next band is the least at one k-point, among the states within 0.1 eV of the edge.", "A density-of-states mass is that of one band with both spins which would hold as many carriers.", "The moments are held in their order, which a real crystal may have lost at 300 K. Another order, even of nearly the same energy, can halve or double a heavy mass.", "Values are capped at 50 mₑ. A heavier mass is only rough, and the interpolation's noise can make it far too light.", "These masses can depend strongly on the U, and with the same U two codes differed by a quarter in one of our tests. Real carriers in such a crystal may hop as small polarons, which are left out.", "Coordinates of k are in the reciprocal axes of the conventional cell.", "The remaining notes are on the crystal's structure and ground state.", "In our tests on oxides, the gap in r²SCAN with a U missed measured ones by 0.5 eV on average, and was about as often too wide as too narrow.", "r²SCAN+U can choose the wrong magnetic order, or give one to a crystal that really has none.", "With a U, an order of the d orbitals can distort a crystal far more than it really does."], "caution": "Some of these results are doubtful; see the notes after them.", "values": {"electron_mass_mₑ": 8.1, "electron_masses_by_direction_mₑ": {"at 10° from b": 3.9, "at 15° from the normal to the bc plane": 10, "at 2° from the normal to the ab plane": "over 50"}, "electron_density_of_states_mass_mₑ": 6.8, "effective_density_of_conduction_states_at_300_K_per_cm3": 4.5e+20, "conduction_bottom_at": "zone-boundary point k = (0.5, 0, 0.5)", "distance_to_the_next_conduction_band_of_its_spin_eV": 0.15, "distance_to_the_conduction_bottom_of_the_other_spin_eV": 0.13, "hole_mass_mₑ": 3.7, "hole_masses_by_direction_mₑ": {"at 11° from c": 1.6, "at 18° from the normal to the bc plane": 6.5, "normal to the ac plane": 31}, "hole_density_of_states_mass_mₑ": 2.9, "effective_density_of_valence_states_at_300_K_per_cm3": 1.3e+20, "valence_top_at": "zone-boundary point k = (0, 0, 0.5)", "distance_to_the_next_valence_band_of_its_spin_eV": 1.31, "distance_to_the_valence_top_of_the_other_spin_eV": 2.07}, "structure": {"cell": {"a": 5.704, "b": 6.631, "c": 6.71, "alpha": 83.75, "beta": 75.36, "gamma": 74.58}, "sites": [["Co", "1a", 0, 0, 0], ["Cr", "1a", 0.5114, 0.166, 0.8267], ["V", "1a", 0.0195, 0.8805, 0.5238], ["V", "1a", 0.0247, 0.4751, 0.1045], ["V", "1a", 0.5216, 0.2855, 0.3037], ["V", "1a", 0.5296, 0.6941, 0.7028], ["O", "1a", 0.0081, 0.704, 0.9697], ["O", "1a", 0.0202, 0.9998, 0.2969], ["O", "1a", 0.1473, 0.2652, 0.9423], ["O", "1a", 0.2201, 0.4527, 0.2677], ["O", "1a", 0.3281, 0.7467, 0.5339], ["O", "1a", 0.4297, 0.8833, 0.8766], ["O", "1a", 0.4688, 0.171, 0.544], ["O", "1a", 0.542, 0.4554, 0.81], ["O", "1a", 0.6198, 0.1245, 0.0882], ["O", "1a", 0.7311, 0.4597, 0.2471], ["O", "1a", 0.8293, 0.7022, 0.5592], ["O", "1a", 0.8856, 0.0549, 0.7122]], "relaxed_in": "r²SCAN+U (U = 2.3 eV on Co, 1 eV on Cr and 1 eV on V)", "starting_structure": "a calculated one from the Alexandria database"}, "ground_state": {"method": "r²SCAN+U", "program": "dft", "energy_above_hull_meV_per_atom": 49, "magnetic_order": "ferrimagnetic", "kind_of_order_is_decided_in_this_method": false}, "notes_on_the_results": {"notes": ["Electrons, whose edge lies at the zone-boundary point k = (0.5, 0, 0.5): 3.90 mₑ at 10° from b, 10.2 at 15° from the normal to the bc plane and 61 at 2° from the normal to the ab plane, with a harmonic mean of 8.08. Their density-of-states mass, that of one band with both spins which would hold as many carriers as all their valleys do, is 6.85 mₑ. At the edge's own wavevector, the next band of its spin lies 0.34 eV higher. Among the states within 0.1 eV of the edge, that vertical distance falls to about 0.15 eV. The other spin's edge lies about 0.13 eV higher.", "The gap of these bands, 0.35 eV, is well under HSE06's, 1.57, but HSE06 can overstate the gaps of such compounds, so either may be the nearer.", "The real crystal may be a metal, without these band edges.", "The remaining notes are on the crystal's structure and ground state.", "The crystal's relaxation began in space group C2 with 18 atoms in the primitive cell, and didn't keep that symmetry.", "The magnetic order is undecided, since the lowest states are too close to rank with confidence."], "on_the_method": {"known_error": "We have no test on magnets or on bands as narrow as its electrons' and holes', whose masses depend strongly on the functional and the U, and whose real carriers often hop as small polarons."}}, "run_times": {"this_property": ["r²SCAN+U single point with band energies, 6 runs (18 atoms, 210 k-points, spin-polarised): from 39 s (bands at 1 k-point) to 1.7 min (bands at 320 k-points) on 16 vCPUs (AMD EPYC), summing to 7.3 min.", "BoltzTraP2, band interpolation and Boltzmann transport (18 atoms, 6 bands, 488 irreducible k-points): 9 s on 4 vCPUs (AMD EPYC).", "Together these used 2.0 vCPU-hours."]}}